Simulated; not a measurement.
{"formula": "KTaO3", "space_group": "Pm-3m", "property": "sound speeds, the Debye temperature, and rough estimates of the thermal conductivity", "method": {"name": "Christoffel's equation for sound, starting from the crystal as relaxed in rev-vdW-DF2", "program": "VASP 6.6.1", "run_in": "rev-vdW-DF2", "by_quantity": ["Debye temperature, longitudinal speed of sound, transverse speed of sound: rev-vdW-DF2, from the elastic constants"], "in_general": "The elastic constants, from strained cells in the ground state's own method, give the speeds and the Debye temperature. Cahill's model gives the conductivity of a glass, and Slack's formula a rough one for the crystal, with no scattering calculated and the anharmonicity guessed from Poisson's ratio. In our test on 51 measured crystals, with r²SCAN's elastic constants, Slack's was typically off by a factor of 2.6, either way. The ground state's own program gives the stresses. Our own scripts fit the elastic constants to them, and apply the published formulas."}, "values": {"longitudinal_sound_speed_of_a_polycrystal_in_km/s": 7.28, "shear_sound_speed_of_a_polycrystal_in_km/s": 4.29, "Debye_mean_of_the_sound_speeds_in_km/s": 4.71, "highest_sound_speed_in_any_direction_in_km/s": 7.97, "lowest_sound_speed_in_any_direction_in_km/s": 3.8, "acoustic_impedance_of_a_polycrystal_in_MRayl": 50.5, "Debye_temperature_from_the_elastic_constants_in_K": 599, "least_lattice_thermal_conductivity_at_300_K_by_Cahill's_model_in_W/(m_K)": 1.28, "lattice_thermal_conductivity_at_300_K_by_Slack's_formula_in_W/(m_K)": 48.6}, "structure": {"cell": {"a": 4.004}, "sites": [["K", "1a", 0, 0, 0], ["Ta", "1b", 0.5, 0.5, 0.5], ["O", "3c", 0, 0.5, 0.5]], "relaxed_in": "rev-vdW-DF2", "starting_structure": "a measured one from the Crystallography Open Database"}, "notes_on_the_results": {"notes": ["Sound, from the elastic constants by VASP's rev-vdW-DF2: in a polycrystal 7.28 km/s lengthwise and 4.29 in shear, from a bulk modulus of 198 GPa, a shear modulus of 127 GPa and a density of 6.93 g/cm³. Its acoustic impedance is 50.5 MRayl.", "The three waves' speeds in km/s are 7.97, 3.80 and 3.80 along a. Over all directions they range from 3.80 to 7.97.", "Debye temperature: 599 K, from a mean speed of 4.71 km/s, which is over the single crystal's directions and weights the slowest waves most.", "Cahill's model gives 1.28 W/(m K) at 300 K for the conductivity that its lattice would have as a glass, which is roughly the least that it could have.", "Slack's formula gives 49 W/(m K) at 300 K, for 5 atoms in the primitive cell and a Grüneisen parameter of 1.43, which is only guessed from Poisson's ratio, 0.23. No scattering of phonons was calculated."]}, "run_times": {"this_calculation": ["The learned potential PET-OMat, finite-difference Hessian to precondition DFT's relaxation, 2 runs (5 atoms): 1 s each on 4 vCPUs (AMD EPYC).", "VASP, rev-vdW-DF2 relaxation in a fixed cell for the elastic constants, 2 runs (5 atoms, 7×7×7 k-mesh, 1 step): 36 to 37 s each on 16 vCPUs (AMD EPYC).", "Together these used 20 vCPU-minutes."]}}